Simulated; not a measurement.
{"formula": "BaYMg2", "space_group": "P4/mmm", "property": "plasma frequency and Fermi velocity", "method": {"name": "r²SCAN", "program": "The DFT code and BoltzTraP2 26.3.1", "known_error": "In our tests on 28 metals, its plasma frequencies missed the measured ones by 13% in the median and were mostly too high, most of all in the magnets Fe and FeSn, at 1.7 and 2.6 times the measured."}, "notes": ["BoltzTraP2 interpolated the bands from 936 irreducible k-points. The sums over the Fermi surface are at 300 K, without spin–orbit coupling. The plasma frequency is Drude's, unscreened. All electrons are taken to have one mean free path λ, which isn't calculated. Correlations that make electrons heavier are left out.", "These are the figures of the magnetic order that is given, and can change much with that order."], "caution": "The crystal's structure or ground state is in some doubt; see the notes after the results.", "values": {"plasma_frequency_eV": 3.22, "rms_fermi_velocity_1e5_m_per_s": 3.96, "resistivity_times_mean_free_path_1e-16_ohm_m2": 20.0, "lowest_plasma_frequency_eV": 2.57, "highest_plasma_frequency_eV": 3.5, "resistivity_times_mean_free_path_along_best_axis_1e-16_ohm_m2": 17.5, "resistivity_times_mean_free_path_along_worst_axis_1e-16_ohm_m2": 27.8, "spin_polarisation_of_current_percent": -9}, "structure": {"cell": {"a": 3.996, "c": 8.478}, "sites": [["Ba", "1a", 0, 0, 0], ["Y", "1b", 0, 0, 0.5], ["Mg", "2h", 0.5, 0.5, 0.2976]], "relaxed_in": "r²SCAN", "starting_structure": "a calculated one from the Alexandria database"}, "ground_state": {"method": "r²SCAN", "program": "dft", "energy_above_hull_meV_per_atom": 44, "magnetic_order": "ferromagnetic", "kind_of_order_is_decided_in_this_method": false}, "notes_on_the_results": {"notes": ["The plasma frequency is 3.50 eV in the ab plane and 2.57 along c, with a root mean square of 3.22.", "The resistivity times λ is 17.5 × 10⁻¹⁶ Ω m² in the ab plane and 27.8 along c, with a harmonic mean of 20.0.", "The mean plasma frequency is 2.17 eV for the majority spin and 2.38 eV for the minority spin, which add in squares. In these sums the two spins have 0.38 and 0.48 states per eV and atom, with root-mean-square velocities of 4.01 and 3.93 × 10⁵ m/s. With one relaxation time, the current's spin polarisation is 9%, in favour of the minority spin.", "The remaining notes are on the crystal's structure and ground state.", "The magnetic order is undecided, since a rougher run with opposed spins, which are slight within the atomic spheres, ended near or below parallel spins and wasn't followed up. DFT often gives a metal weak moments that the real one lacks, so this one's may not be real."]}, "run_times": {"this_property": ["r²SCAN single point with band energies, 7 runs (4 atoms, 1,568 k-points, spin-polarised): from 15 s (bands at 320 k-points) to 19 s (bands at 936 k-points) on 16 vCPUs, summing to 2.0 min.", "BoltzTraP2, band interpolation and Boltzmann transport, 4 runs (4 atoms, 10 bands): from 6 s (65 irreducible k-points) to 13 s (936 irreducible k-points) on 4 vCPUs (AMD EPYC), summing to 33 s.", "Together these used 35 vCPU-minutes."]}}